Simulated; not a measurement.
{"layers_of": "Mo", "formula": "Mo", "series": "Only the coverage changes.", "face": "hexagonal MoSi₂(10-11)", "about": "Part of a network of reactions for the thermal atomic layer deposition of MoSi2 on itself. The slab was cut from the crystal at rev-vdW-DF2's lattice (a = 4.612, c = 6.600 Å), and is 6.8 Å thick, with its lowest 45% of atoms held and Si outermost. In rev-vdW-DF2 it had the lowest surface energy, by only 0.7%, of 24 endings of 6 low-index faces that aren't polar, each in its smallest cell, at chemical potentials midway between those of the film's equilibria with its two neighbouring solids. In rev-vdW-DF2's tests of this slab with Cl, CO and an adatom, a finer k-mesh than the energies' moved an energy of adsorption by up to 0.02 eV (1.5%), a wider cell (where the site was the same) by 0.02 eV (1.3%), and more held layers by 0.03 eV (2.0%), where the percentages are of those energies' mean size. The solid MoSi2 of a cycle's reactions is the usual form, against which this one's static energy is +0.028 eV an atom in rev-vdW-DF2. The film is taken to be this form of the crystal, though it may grow in another, or be amorphous.", "method": "Plane-wave PAW DFT in our DFT code. rev-vdW-DF2 made the structures and vibrations, from starts that learned potentials proposed, and r²SCAN+rVV10, optB88-vdW and RPBE are single points on those structures. optB88-vdW is close kin to rev-vdW-DF2, so their agreement shows little. RPBE has no dispersion, so it binds large fragments too weakly, to the slab and to each other. A star marks what is adsorbed. Energies are electronic, with no zero-point energy unless they say so. PET-MAD ran with D3 dispersion. The slab is Mo18Si42, with its lowest 27 atoms held, in a cell of 1.07 nm² by 22.5 Å, with a dipole correction. Its k-mesh is 2×2 shifted for structures and 3×3 for energies, which are extrapolated from a Gaussian smearing of 0.2 eV. Each energy had a search for lower electronic states. rev-vdW-DF2's also tested for a magnet, and the other methods have spin only where it found one. Each layer is the lowest that was found with every copy whole and touching the slab, and with no atom of the slab over about 1.8 Å from its site. It has to repeat with the cell, so an order that doesn't fit is missed. Copies may not come within bonding distance, of about 1.25 single bonds, except by metal, Si or B atoms, or as bare P. Nothing here tests a layer against breaking up, or against a compound of the film.", "known_errors": ["Against 9 binding energies of H, O and small molecules on Ru, Rh and Ir, derived from measurements, the mean absolute error was 0.33 eV (29% of the mean size) in rev-vdW-DF2, 0.49 (43%) in r²SCAN+rVV10, 0.33 (29%) in optB88-vdW and 0.29 (25%) in RPBE. In rev-vdW-DF2, all of them were too strong. RPBE's error is mostly that of NH₃ and two alkanes, which it binds too weakly or not at all. In rev-vdW-DF2, 7 differences between them of over 0.2 eV (0.61 on average) were 25% off, and 100% had the right sign. So rev-vdW-DF2 missed our pass mark (0.2 eV and 25%, with differences under 50% off and 85% right in sign). Trends between faces are barely tested. No measured case had a halogen, a precursor or a large ligand, or was on Mo or a compound.", "Against the 7 densest layers seen in vacuum on Ru and Rh, the mean absolute error was 0.10 of a layer (17% of the mean size) in rev-vdW-DF2, 0.14 (23%) in r²SCAN+rVV10, 0.10 (17%) in optB88-vdW and 0.08 (14%) in RPBE. Ours end where one more molecule binds by under 30 kT, partly at assumed temperatures, and Cl's and Br's were 56% and 31% too dense in rev-vdW-DF2, though slow sticking may limit the measured ones. Against 2 measured falls of binding with coverage on Ru, the mean absolute error was 0.18 eV (41% of the mean size) in rev-vdW-DF2, 0.15 (34%) in r²SCAN+rVV10, 0.18 (40%) in optB88-vdW and 0.07 (16%) in RPBE. So rev-vdW-DF2 met our pass mark (20% in the layers, and 0.2 eV and 50% in the falls). No measured case was of a large ligand, or on Mo or a compound.", "For 42 random fragments and faces, a search twice as long from another seed differed by 0.010 eV a copy on average over 216 counts (4% of their mean change with coverage), and 0.24 at worst, where no atom of the slab had moved by over 0.8 Å. Where one had, it was 0.037 eV a copy on average over 69 counts (11% of their mean change with coverage), and 0.23 at worst.", "In 54 random cases with no spin in the narrower cells, VASP's r²SCAN+rVV10 gave the changes in a copy's mean energy with coverage within 0.011 eV of this program's on average (2.4% of their mean size), and 0.05 eV at worst."], "search": "At each count the learned potential PET-MAD began 64 to 128 relaxations, of ordered and random arrangements and of changes to the lowest. Another learned potential also ranked the lowest, with short anneals. DFT relaxed up to 5 of each count, and a lower one may exist.", "reaction": "Mo(solid) → Mo*", "how_to_read": "A further copy's energy is the mean for those added since the row before. Structures have z from the clean slab's highest atom. Only the last listed copy vibrates, with everything else still, and it needn't be a typical one.", "clean_face_in_rev-vdW-DF2": {"sides_Å": [[10.36, 0.0], [-1.12, 10.3]], "repeats_of_its_smallest_cell": 3, "work_function_eV": 5.07, "highest_atoms_Å": "Si 7.35 4.27 -2.24; Si 4.27 0.84 -2.24; Si 0.07 7.71 -2.24; Mo 5.42 5.99 -2.35; Mo 2.34 2.56 -2.35; Mo 8.50 9.43 -2.35; Mo 9.78 3.63 -1.65; Mo 6.70 0.19 -1.65; Mo 2.50 7.06 -1.65; Mo 5.26 3.06 -1.21; Mo 1.06 9.92 -1.21; Mo 8.34 6.49 -1.21; Si 0.32 1.28 -1.00; Si 6.47 8.15 -1.00; Si 3.40 4.71 -1.00; Si 7.66 2.41 -0.60; Si 3.46 9.27 -0.60; Si 0.38 5.84 -0.60; Si 1.50 3.45 0.00; Si 8.78 0.02 0.00; Si 4.57 6.89 0.00; Si 6.31 5.17 0.00; Si 3.23 1.74 0.00; Si 9.38 8.61 0.00"}, "layers": [{"copies": 1, "per_nm²": 0.9, "each_further_copy_eV": {"rev-vdW-DF2": 1.08, "r²SCAN+rVV10": 1.01, "optB88-vdW": 1.04, "RPBE": 0.89, "range": "0.19 eV, 19% of their mean size (0.07 eV without RPBE)", "signs": "agree"}, "in_rev-vdW-DF2": {"copies_by_their_bonds": {"Mo to 1 Mo and 4 Si": 1}, "bonds_to_the_slab_Å": {"Mo–Mo": "2.44", "Mo–Si": "2.42 to 2.60"}, "mean_bader_charge_e": 0.11, "work_function_eV": 4.65, "largest_move_of_a_slab_atom_Å": 0.22, "the_last_copy's_wavenumbers_cm-1": "127 187 228", "structure_Å": "Mo 9.66 2.55 0.68"}}, {"copies": 4, "per_nm²": 3.7, "mean_of_all_copies_eV": {"rev-vdW-DF2": 0.86, "r²SCAN+rVV10": 0.8, "optB88-vdW": 0.83, "RPBE": 0.77}, "in_rev-vdW-DF2": {"copies_by_their_bonds": {"Mo to 3 Mo and 3 Si": 1, "Mo to 1 Mo and 5 Si": 1, "Mo to 4 Mo and 4 Si": 1, "Mo to 1 Mo and 4 Si": 1}, "bonds_to_the_slab_Å": {"Mo–Mo": "2.43 to 3.41", "Mo–Si": "2.45 to 3.08"}, "to_the_nearest_other_copy_Å": "2.47 to 3.10", "contacts_of_bonding_length_between_copies": {"Mo–Mo": 3}, "mean_bader_charge_e": 0.21, "work_function_eV": 4.37, "largest_move_of_a_slab_atom_Å": 1.53, "the_last_copy_is_bonded": "Mo to 1 Mo and 4 Si", "the_last_copy's_wavenumbers_cm-1": "129 136 197", "structure_Å": "Mo 7.69 4.06 0.07; Mo 9.39 2.43 0.82; Mo 4.35 1.21 0.23; Mo 5.04 4.17 0.79"}}, {"copies": 6, "per_nm²": 5.6, "mean_of_all_copies_eV": {"rev-vdW-DF2": 0.78, "r²SCAN+rVV10": 0.77, "optB88-vdW": 0.76, "RPBE": 0.68}, "in_rev-vdW-DF2": {"copies_by_their_bonds": {"Mo to 2 Mo and 4 Si": 1, "Mo to 1 Mo and 4 Si": 1, "Mo to 1 Mo and 5 Si": 1, "Mo to 2 Mo and 2 Si": 1, "Mo to 4 Mo and 3 Si": 1, "Mo to 2 Mo and 3 Si": 1}, "bonds_to_the_slab_Å": {"Mo–Mo": "2.51 to 3.44", "Mo–Si": "2.38 to 2.90"}, "to_the_nearest_other_copy_Å": "2.46 to 2.54", "contacts_of_bonding_length_between_copies": {"Mo–Mo": 7}, "mean_bader_charge_e": 0.14, "work_function_eV": 4.35, "largest_move_of_a_slab_atom_Å": 1.62, "the_last_copy_is_bonded": "Mo to 2 Mo and 3 Si", "the_last_copy's_wavenumbers_cm-1": "152 168 182", "structure_Å": "Mo 9.02 4.58 0.55; Mo 5.21 9.40 0.88; Mo 9.62 2.18 0.97; Mo 6.48 1.57 1.06; Mo 4.27 0.92 0.18; Mo 3.59 3.27 0.88"}}, {"copies": 8, "per_nm²": 7.5, "mean_of_all_copies_eV": {"rev-vdW-DF2": 0.81, "r²SCAN+rVV10": 0.83, "optB88-vdW": 0.8, "RPBE": 0.72}, "in_rev-vdW-DF2": {"copies_by_their_bonds": {"Mo to 2 Mo and 4 Si": 2, "Mo to 1 Mo and 5 Si": 2, "Mo to 1 Mo and 4 Si": 1, "Mo to 3 Mo and 3 Si": 1, "Mo to 1 Mo and 2 Si": 1, "Mo to 2 Si": 1}, "bonds_to_the_slab_Å": {"Mo–Mo": "2.51 to 3.44", "Mo–Si": "2.46 to 3.18"}, "to_the_nearest_other_copy_Å": "2.25 to 2.60", "contacts_of_bonding_length_between_copies": {"Mo–Mo": 10}, "mean_bader_charge_e": 0.13, "work_function_eV": 4.27, "largest_move_of_a_slab_atom_Å": 1.65, "the_last_copy_is_bonded": "Mo to 2 Si", "the_last_copy's_wavenumbers_cm-1": "105 139 211", "structure_Å": "Mo 8.68 4.63 0.77; Mo 5.07 9.52 0.68; Mo 9.75 2.29 0.98; Mo 4.30 0.72 0.13; Mo 5.83 2.56 1.16; Mo 2.37 5.79 0.99; Mo 3.54 3.28 0.93; Mo 0.16 4.89 2.03"}}, {"copies": 10, "per_nm²": 9.4, "mean_of_all_copies_eV": {"rev-vdW-DF2": 0.74, "r²SCAN+rVV10": 0.75, "optB88-vdW": 0.72, "RPBE": 0.65}, "in_rev-vdW-DF2": {"copies_by_their_bonds": {"Mo to 1 Mo and 4 Si": 2, "Mo to 1 Mo and 5 Si": 2, "Mo to 1 Mo and 2 Si": 1, "Mo to 4 Mo and 3 Si": 1, "Mo to 1 Mo and 3 Si": 1, "Mo to 2 Si": 1, "Mo to 2 Mo and 4 Si": 1, "Mo to 2 Mo and 2 Si": 1}, "bonds_to_the_slab_Å": {"Mo–Mo": "2.65 to 3.47", "Mo–Si": "2.39 to 2.95"}, "to_the_nearest_other_copy_Å": "2.52 to 2.97", "contacts_of_bonding_length_between_copies": {"Mo–Mo": 17}, "mean_bader_charge_e": 0.1, "work_function_eV": 4.65, "largest_move_of_a_slab_atom_Å": 1.62, "the_last_copy_is_bonded": "Mo to 2 Mo and 2 Si", "the_last_copy's_wavenumbers_cm-1": "152 170 196", "structure_Å": "Mo 9.16 7.12 1.54; Mo 7.34 4.33 0.23; Mo 9.48 2.02 1.02; Mo 6.63 6.89 0.99; Mo 5.68 9.26 1.04; Mo 8.32 9.56 1.87; Mo 1.27 0.45 1.35; Mo 2.35 5.58 1.07; Mo 1.40 8.39 0.93; Mo -0.61 4.67 0.89"}}, {"copies": 12, "per_nm²": 11.2, "mean_of_all_copies_eV": {"rev-vdW-DF2": 0.76, "r²SCAN+rVV10": 0.8, "optB88-vdW": 0.75, "RPBE": 0.69}, "in_rev-vdW-DF2": {"copies_by_their_bonds": {"Mo to 1 Mo and 4 Si": 3, "Mo to 1 Mo and 3 Si": 2, "Mo to 2 Mo and 4 Si": 2, "Mo to 1 Mo and 2 Si": 2, "Mo to 2 Si": 1, "Mo to 2 Mo and 3 Si": 1, "Mo to 1 Si": 1}, "bonds_to_the_slab_Å": {"Mo–Mo": "2.72 to 3.31", "Mo–Si": "2.42 to 3.16"}, "to_the_nearest_other_copy_Å": "2.37 to 2.64", "contacts_of_bonding_length_between_copies": {"Mo–Mo": 27}, "mean_bader_charge_e": 0.08, "work_function_eV": 4.42, "largest_move_of_a_slab_atom_Å": 1.25, "the_last_copy_is_bonded": "Mo to 1 Mo and 4 Si", "the_last_copy's_wavenumbers_cm-1": "173 193 210", "structure_Å": "Mo 1.37 0.61 1.26; Mo 6.85 6.78 1.01; Mo 8.36 9.54 1.99; Mo 5.94 1.32 0.94; Mo 1.35 8.08 1.01; Mo 8.97 4.58 0.73; Mo 2.71 9.95 1.55; Mo 6.88 3.69 1.48; Mo 9.46 1.96 1.14; Mo -1.13 6.96 1.52; Mo 7.54 0.73 2.63; Mo 5.53 9.12 1.07"}}, {"copies": 14, "per_nm²": 13.1, "mean_of_all_copies_eV": {"rev-vdW-DF2": 0.73, "r²SCAN+rVV10": 0.76, "optB88-vdW": 0.73, "RPBE": 0.65}, "in_rev-vdW-DF2": {"copies_by_their_bonds": {"Mo to 1 Mo and 4 Si": 4, "Mo to 1 Mo and 2 Si": 3, "Mo to 2 Mo and 4 Si": 2, "Mo to 1 Si": 2, "Mo to 1 Mo and 3 Si": 1, "Mo to 2 Si": 1, "Mo to 2 Mo and 3 Si": 1}, "bonds_to_the_slab_Å": {"Mo–Mo": "2.76 to 3.37", "Mo–Si": "2.43 to 3.05"}, "to_the_nearest_other_copy_Å": "2.37 to 2.62", "contacts_of_bonding_length_between_copies": {"Mo–Mo": 33}, "mean_bader_charge_e": 0.07, "work_function_eV": 4.24, "largest_move_of_a_slab_atom_Å": 0.87, "the_last_copy_is_bonded": "Mo to 1 Si", "the_last_copy's_wavenumbers_cm-1": "105 129 198", "structure_Å": "Mo 1.35 0.65 1.26; Mo 7.17 6.88 1.42; Mo 8.40 9.52 2.05; Mo 5.99 1.20 0.82; Mo 1.41 8.09 0.87; Mo 9.05 4.55 0.83; Mo 2.82 10.02 1.64; Mo 7.01 3.49 1.63; Mo 5.50 8.87 1.16; Mo 2.34 5.80 1.12; Mo 9.43 1.93 1.18; Mo -0.83 6.96 1.53; Mo 7.46 0.67 2.63; Mo 3.73 7.68 2.43"}}, {"copies": 18, "per_nm²": 16.9, "mean_of_all_copies_eV": {"rev-vdW-DF2": 0.65, "r²SCAN+rVV10": 0.68, "optB88-vdW": 0.66, "RPBE": 0.6}, "in_rev-vdW-DF2": {"copies_by_their_bonds": {"Mo to 2 Si": 3, "Mo to 1 Mo and 4 Si": 3, "Mo to 1 Mo and 2 Si": 3, "Mo to 2 Mo and 4 Si": 3, "Mo to 1 Mo and 3 Si": 3, "Mo to 1 Si": 3}, "bonds_to_the_slab_Å": {"Mo–Mo": "2.79 to 3.38", "Mo–Si": "2.41 to 2.95"}, "to_the_nearest_other_copy_Å": "2.39 to 2.64", "contacts_of_bonding_length_between_copies": {"Mo–Mo": 51}, "mean_bader_charge_e": 0.05, "work_function_eV": 4.28, "largest_move_of_a_slab_atom_Å": 0.33, "the_last_copy_is_bonded": "Mo to 2 Si", "the_last_copy's_wavenumbers_cm-1": "142 153 196", "structure_Å": "Mo 2.10 2.64 2.14; Mo 5.43 8.86 1.25; Mo 6.95 3.43 1.73; Mo 4.71 11.49 0.83; Mo 8.92 4.62 0.83; Mo 9.64 1.99 1.25; Mo 1.63 8.06 0.83; Mo -0.33 6.86 1.73; Mo 4.37 3.73 1.39; Mo 0.17 10.60 1.39; Mo 7.45 7.16 1.39; Mo 3.17 7.67 2.61; Mo 5.18 6.08 2.14; Mo 2.36 5.42 1.25; Mo 0.09 4.24 2.61; Mo 3.87 -0.01 1.73; Mo 7.37 0.81 2.61; Mo 8.26 9.51 2.14"}}, {"copies": 19, "per_nm²": 17.8, "each_further_copy_eV": {"rev-vdW-DF2": 0.61, "r²SCAN+rVV10": 0.76, "optB88-vdW": 0.57, "RPBE": 0.61, "range": "0.19 eV, 30% of their mean size (0.19 eV without RPBE)", "signs": "agree"}, "mean_of_all_copies_eV": {"rev-vdW-DF2": 0.65, "r²SCAN+rVV10": 0.68, "optB88-vdW": 0.65, "RPBE": 0.6}, "in_rev-vdW-DF2": {"copies_by_their_bonds": {"Mo to 2 Si": 4, "Mo to 1 Si": 3, "Mo to 2 Mo and 4 Si": 3, "Mo to 1 Mo and 4 Si": 3, "Mo to 1 Mo and 3 Si": 3, "Mo to 1 Mo and 2 Si": 2, "no bond to the slab": 1}, "bonds_to_the_slab_Å": {"Mo–Mo": "2.78 to 3.46", "Mo–Si": "2.41 to 3.01"}, "to_the_nearest_other_copy_Å": "2.39 to 2.73", "contacts_of_bonding_length_between_copies": {"Mo–Mo": 57}, "mean_bader_charge_e": 0.05, "work_function_eV": 4.3, "largest_move_of_a_slab_atom_Å": 0.37, "the_last_copy_is_bonded": "Mo to 1 Mo and 4 Si", "the_last_copy's_wavenumbers_cm-1": "153 171 193", "structure_Å": "Mo 3.09 7.72 2.63; Mo 8.21 9.43 2.18; Mo 7.48 1.12 2.61; Mo 5.19 6.18 2.18; Mo 2.74 10.25 1.78; Mo 1.58 8.04 0.81; Mo 4.75 2.01 3.03; Mo 9.69 2.02 1.30; Mo 2.34 5.41 1.27; Mo 7.12 3.55 1.85; Mo -0.28 6.87 1.78; Mo 1.23 0.20 1.41; Mo 4.52 3.80 1.38; Mo 9.05 4.66 0.83; Mo 2.25 2.53 2.20; Mo 0.28 4.15 2.63; Mo 5.88 1.19 0.77; Mo 7.50 7.13 1.42; Mo 5.40 8.87 1.23"}}, {"copies": 21, "per_nm²": 19.7, "mean_of_all_copies_eV": {"rev-vdW-DF2": 0.63, "r²SCAN+rVV10": 0.67, "optB88-vdW": 0.62, "RPBE": 0.57}, "in_rev-vdW-DF2": {"copies_by_their_bonds": {"Mo to 1 Si": 8, "Mo to 1 Mo and 4 Si": 4, "Mo to 2 Si": 2, "Mo to 2 Mo and 4 Si": 2, "Mo to 2 Mo and 3 Si": 2, "Mo to 1 Mo and 2 Si": 1, "Mo to 2 Mo and 5 Si": 1, "Mo to 3 Si": 1}, "bonds_to_the_slab_Å": {"Mo–Mo": "2.72 to 3.30", "Mo–Si": "2.43 to 3.19"}, "to_the_nearest_other_copy_Å": "2.45 to 2.62", "contacts_of_bonding_length_between_copies": {"Mo–Mo": 64}, "mean_bader_charge_e": 0.08, "work_function_eV": 4.47, "largest_move_of_a_slab_atom_Å": 1.62, "the_last_copy_is_bonded": "Mo to 2 Mo and 3 Si", "the_last_copy's_wavenumbers_cm-1": "177 193 228", "structure_Å": "Mo 6.17 0.87 2.77; Mo 6.66 6.66 1.60; Mo 3.77 7.25 2.59; Mo 2.58 9.56 2.74; Mo 7.84 9.02 2.53; Mo 4.07 2.15 3.09; Mo 6.46 3.12 1.58; Mo 4.81 4.79 2.48; Mo 1.43 8.14 0.90; Mo 8.39 6.75 3.33; Mo -0.91 9.90 0.83; Mo 9.58 2.33 1.24; Mo 2.48 5.63 1.05; Mo 1.08 0.64 3.08; Mo 3.54 3.18 0.74; Mo 0.26 8.44 3.12; Mo 8.72 4.74 0.90; Mo 1.53 3.00 2.49; Mo 0.21 5.63 2.26; Mo 5.16 8.95 1.24; Mo 4.90 0.93 0.64"}}], "denser_layers": "With 22 copies PET-MAD's relaxations left no such layer: a copy rose out of contact with the slab (41 starts); one of the slab's atoms left its site (23 starts). DFT didn't try that count. So the last row is where the search ended, and a real layer may saturate before or after it.", "unevenness": "In rev-vdW-DF2 these counts lie above patches of a thinner and a denser layer: 4 (0.92 eV a cell), 6 (0.87 eV a cell), 8 (1.43 eV a cell), 10 (1.04 eV a cell), 12 (1.54 eV a cell), 14 (1.34 eV a cell), 18 (0.33 eV a cell), 19 (0.31 eV a cell). Either the copies gather into islands, or the denser layer rebuilds the face, or the cell or the search missed a lower arrangement.", "lower_structures": ["In rev-vdW-DF2, with 12 in the cell, a start in which one of the slab's atoms left its site ended 0.60 eV a cell lower, so that layer is at best metastable.", "In rev-vdW-DF2, with 14 in the cell, a start in which one of the slab's atoms left its site ended 0.62 eV a cell lower, so that layer is at best metastable.", "In rev-vdW-DF2, with 21 in the cell, a start in which one of the slab's atoms left its site ended 0.21 eV a cell lower, so that layer is at best metastable."], "whether_the_methods_agree_on_further_copies": {"margin_eV": 0.05, "on_each_member's_sign": {"agree": 2, "disagree": 0}, "on_each_pair's_order": {"agree": 1, "disagree": 0}}, "doubts": ["Some of these results are doubtful; see the notes after them."], "notes_on_the_results": {"doubts": ["With 4, 6, 8, 10, 12, 14, 21 in the cell, atoms of the slab move by up to 1.6 Å, which the listed structures don't show. So those energies include a lifting of atoms or a rebuilding of the face, which wasn't searched for itself. They can lie several eV a cell above the lowest, so no further copy's energy is listed between such a row and the next."]}, "run_times": ["a search for a fragment's layers with the learned potential PET-MAD (84 atoms): 3,115 s on 16 vCPUs (Intel Xeon).", "anneals by molecular dynamics, and relaxations with a learned potential, and not DFT, 10 runs (61 to 81 atoms): 77 to 149 s each on one shared H100.", "relaxations with a learned potential, and not DFT, 10 runs (61 to 81 atoms): 1 to 3 s each on one shared H100.", "rev-vdW-DF2 relaxation of a slab in our DFT code, 42 runs (60 to 81 atoms): 22 to 618 s each on 16 vCPUs (AMD EPYC, Intel Xeon).", "rev-vdW-DF2 single point on a slab in our DFT code, with a search for lower electronic states, 12 runs (60 to 81 atoms): 17 to 581 s each on 16 vCPUs (AMD EPYC, Intel Xeon).", "r²SCAN+rVV10 single point on a slab in our DFT code, with a search for lower electronic states, 11 runs (60 to 81 atoms): 61 to 373 s each on 16 vCPUs (AMD EPYC, Intel Xeon).", "optB88-vdW single point on a slab in our DFT code, with a search for lower electronic states, 11 runs (60 to 81 atoms): 26 to 185 s each on 16 vCPUs (AMD EPYC, Intel Xeon).", "RPBE single point on a slab in our DFT code, with a search for lower electronic states, 11 runs (60 to 81 atoms): 16 to 39 s each on 16 vCPUs (AMD EPYC, Intel Xeon).", "rev-vdW-DF2 force constants of an adsorbate by finite differences in our DFT code, 10 runs (61 to 81 atoms): 42 to 222 s each on 16 vCPUs (AMD EPYC, Intel Xeon)."]}